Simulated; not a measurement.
{"material": "Hf0.5Zr0.5O2 with Ca on 3.12% of the cation sites and compensating vacancies on 1.56% of the O sites, as a (111) film at 0% biaxial strain", "series": ["Hf0.5Zr0.5O2 with 1 X on cation sites and 1 anion vacancy, in a cell of 32 formula units, as a (111) film at 0% strain: the element X changes", "Fluorite oxides with 1 Ca on cation sites and 1 anion vacancy, in a cell of 32 formula units, as a (111) film at 0% strain: the host changes", "Hf0.5Zr0.5O2 with n Ca on cation sites and n anion vacancies, in a cell of 32 formula units, as a (111) film at 0% strain: the number n changes", "Hf0.5Zr0.5O2 with 1 Ca on cation sites and 1 anion vacancy, in a cell of 32 formula units, as a (111) film: the strain changes"], "method": "Plane-wave PAW DFT in our DFT code, with static nuclei, in a neutral periodic cell of 32 formula units, Zr16Hf15CaO63. Structures were searched with the learned potential PET-MAD, which also proposed the steps, and relaxed on r²SCAN+rVV10's forces at the k-point (¼, ¼, ¼). Values in r²SCAN, PBEsol and LDA are each relaxed again in that functional, on its own lattice, and HSE06's are single points on the r²SCAN+rVV10 structures. Energies, gaps and charges are taken on four k-points that include Γ, after a search for lower electronic states, which also tries spin in the main method, and in the others if the gap is narrow. A gap is between the last filled and the first empty level there, a defect's included. The smooth cutoff is centred at 570 eV, or 510 eV in HSE06. The film is a bulk cell with no surfaces, whose plane is held at this strain from the same composition's stress-free polar phase (positive is tensile). It can stretch and shear out of that plane. The polar phase's long axis is a, its polar and spacer layers alternate along b, and its polar axis is c. Space groups are those of the pure oxides. The starting state was tested for a plateau by relaxing its atoms further, towards 0.001 eV/Å, and then its cell if they moved, and any fall of over 0.5 meV per formula unit was kept. The reversed states and any minimum on a route weren't tested so. The cations are in one fixed quasi-random arrangement. Coordinations are Hoppe's effective ones, with their weighted bond lengths. The dopants' and vacancies' sites aren't searched again in the reversed state, so it can differ in energy. Uniform reversal is a climbing elastic band on which the rows of anions along c are held in step, as is the ions' net shift along a and b. The atoms are otherwise free. A barrier is its top over the starting state. That top wasn't tested for a second unstable direction, so a lower way may lie beside it. The polarisation is half the charge that a reversal moves along c, by Berry phases. Those phases, and the images' and the reversed state's energies, are at (¼, ¼, ¼). The steepest slope is the field along c at which the band's own path would run downhill throughout. Nothing is relaxed in a field, so it only estimates the intrinsic coercive field. Real films switch by nuclei and moving walls, at lower fields. The free path holds no atoms, and its barrier depends on the cell's size. It was searched with PET-MAD, on which its way between the saddles rests. The other methods have only the saddle that is highest in the main one.", "known_errors": ["The checks against measurements give mean differences, for r²SCAN+rVV10 unless another method is named. Our marks were set beforehand. A value's is in brackets, and changes between compositions or stresses have to be within 50% of their size, with 80% going the right way.", "The polarisation by the tetragonal route, against spontaneous ones inferred from Y-doped HfO2 films: 12% off on 3 values (mark 20%). This met our marks.", "That polarisation, against √3 times the remanent one of (111) HfO2 films with Ce, Y or Zr: 2.1 times as large on 5 values (mark 20%); the changes are 46% off; 2 of 2 go the right way. This missed our marks. A remanent value counts only the part of a film that is polar and switches.", "The steepest slope of a uniform reversal's energy against its polarisation, on the route where it's least, against the coercive fields along c of (111) HfO2 films with Ce, Y or Zr: 7.7 times as large on 5 values (mark 50%). This missed our marks. Films switch by nuclei and moving walls.", "Barriers have no measured values. Other dopants weren't checked, nor the effects of vacancies or strain.", "VASP's r²SCAN+rVV10 differs by 4% on 22 barriers (of 74 meV per formula unit on average).", "In undoped crystals, on 24 barriers (of 106 meV per formula unit on average), the differences from the RPA are 5% for r²SCAN+rVV10, 7% for r²SCAN, 5% for PBEsol, 9% for LDA and 12% for HSE06.", "The free path is searched twice, the second time harder, and the lower sound one is kept. ", "Our DFT code warns that the Berry phases' mesh is coarse, but 2×2×4 k-points changed 15 polarisations by 0.3% at most.", "Another quasi-random arrangement of the dopants changed 48 uniform barriers by 11% on average, and 37 meV per formula unit at most."], "starting_state": {"r²SCAN+rVV10": {"a_b_c_A": [5.251, 5.049, 5.083], "volume_per_cation_site_A3": 33.69, "by_element": {"Ca": {"coordination": 6.0, "bond_A": 2.299, "bader_charge_e": 1.58}, "Hf": {"coordination": 6.7, "bond_A": 2.129, "bader_charge_e": 2.73}, "Zr": {"coordination": 6.6, "bond_A": 2.143, "bader_charge_e": 2.69}, "O": {"coordination": 3.4, "bond_A": 2.137, "bader_charge_e": -1.36}}, "mean_anion_shifts_from_fluorite_A": {"tetragonal_along_a": 0.343, "polar_along_c": 0.274, "antipolar_along_c": 0.27}, "mean_stress_in_the_plane_GPa": 0.2}, "gap_eV": {"r²SCAN+rVV10": 3.96, "HSE06": 5.11}}, "uniform_reversal": {"by the tetragonal structure": {"motion": "The threefold oxygens go back through their fluorite sites, and the same layers end polar.", "barrier_meV_per_formula_unit": {"r²SCAN+rVV10": 49.5, "r²SCAN": 49.0, "PBEsol": 47.2, "LDA": 44.0, "HSE06": 47.5}, "polarisation_uC_per_cm2": {"r²SCAN+rVV10": 48.8, "r²SCAN": 47.3, "PBEsol": 49.6, "LDA": 51.3}, "steepest_slope_as_a_field_there_and_back_MV_per_cm": {"r²SCAN+rVV10": [10.3, 9.2], "r²SCAN": [9.9, 9.2], "PBEsol": [10.0, 9.0], "LDA": [9.4, 8.8]}, "reversed_state's_energy_meV_per_formula_unit": {"r²SCAN+rVV10": 17.5, "r²SCAN": 16.8, "PBEsol": 15.8, "LDA": 16.3}, "r²SCAN+rVV10": {"tetragonal_minimum": "yes", "polarisation_normal_to_the_film_uC_per_cm2": 28.4, "anions'_mean_travel_against_the_cations_A": 0.531, "effective_charge_of_an_anion_over_that_travel_e": -1.97, "images": {"charge_switched_uC_per_cm2": [0.0, 6.1, 12.5, 20.5, 31.0, 37.3, 45.7, 58.6, 71.3, 77.6, 84.6, 91.3, 97.7], "energy_meV_per_formula_unit": [0.0, 5.9, 19.3, 34.0, 41.0, 39.1, 36.4, 42.5, 49.4, 46.7, 36.5, 23.7, 17.5], "largest_force_left_eV_per_A": 0.04}}, "top": {"r²SCAN+rVV10": {"a_b_c_A": [5.219, 5.063, 5.081], "angles_deg": [89.8, 90.4, 90.2], "volume_per_cation_site_A3": 33.57, "by_element": {"Ca": {"coordination": 6.5, "bond_A": 2.3, "bader_charge_e": 1.58}, "Hf": {"coordination": 6.3, "bond_A": 2.117, "bader_charge_e": 2.73}, "Zr": {"coordination": 6.5, "bond_A": 2.14, "bader_charge_e": 2.69}, "O": {"coordination": 3.3, "bond_A": 2.133, "bader_charge_e": -1.36}}, "mean_anion_shifts_from_fluorite_A": {"tetragonal_along_a": 0.285, "polar_along_c": -0.107, "antipolar_along_c": -0.087}, "mean_stress_in_the_plane_GPa": -1.4}, "gap_eV": {"r²SCAN+rVV10": 4.36, "HSE06": 5.5}}}, "with the layers changing roles": {"motion": "The spacer layers turn polar as the polar ones turn into spacers. Halfway is the Pbcn structure, or the tetragonal one where the antipolar shift vanishes.", "barrier_meV_per_formula_unit": {"r²SCAN+rVV10": 54.9, "r²SCAN": 54.0, "PBEsol": 53.1, "LDA": 51.0, "HSE06": 52.9}, "polarisation_uC_per_cm2": {"r²SCAN+rVV10": 49.6, "r²SCAN": 47.6, "PBEsol": 50.0, "LDA": 52.0}, "steepest_slope_as_a_field_there_and_back_MV_per_cm": {"r²SCAN+rVV10": [10.5, 10.4], "r²SCAN": [10.4, 10.2], "PBEsol": [10.2, 9.9], "LDA": [9.6, 9.7]}, "reversed_state's_energy_meV_per_formula_unit": {"r²SCAN+rVV10": 17.3, "r²SCAN": 16.4, "PBEsol": 17.7, "LDA": 19.7}, "antipolar_shift_near_halfway_A": {"r²SCAN+rVV10": 0.04, "r²SCAN": 0.03, "PBEsol": 0.04, "LDA": 0.02}, "r²SCAN+rVV10": {"polarisation_normal_to_the_film_uC_per_cm2": 28.9, "anions'_mean_travel_against_the_cations_A": 0.539, "effective_charge_of_an_anion_over_that_travel_e": -1.96, "images": {"charge_switched_uC_per_cm2": [0.0, 3.5, 8.4, 13.0, 20.2, 32.3, 38.2, 58.2, 71.2, 77.5, 85.8, 92.4, 99.1], "energy_meV_per_formula_unit": [0.0, 2.2, 10.5, 20.6, 34.9, 43.9, 42.6, 45.7, 54.8, 51.7, 38.1, 24.0, 17.3], "largest_force_left_eV_per_A": 0.04}}, "top": {"r²SCAN+rVV10": {"a_b_c_A": [5.23, 5.067, 5.084], "angles_deg": [89.7, 90.2, 90.0], "volume_per_cation_site_A3": 33.69, "by_element": {"Ca": {"coordination": 6.5, "bond_A": 2.317, "bader_charge_e": 1.58}, "Hf": {"coordination": 6.3, "bond_A": 2.119, "bader_charge_e": 2.73}, "Zr": {"coordination": 6.3, "bond_A": 2.139, "bader_charge_e": 2.69}, "O": {"coordination": 3.2, "bond_A": 2.132, "bader_charge_e": -1.36}}, "mean_anion_shifts_from_fluorite_A": {"tetragonal_along_a": 0.29, "polar_along_c": -0.105, "antipolar_along_c": 0.098}, "mean_stress_in_the_plane_GPa": -0.4}, "gap_eV": {"r²SCAN+rVV10": 4.33, "HSE06": 5.46}}}, "across the cation planes": {"motion": "The threefold oxygens go on through a plane of cations, by the Pbcm structure. That moves charge the opposite way to the other two routes.", "barrier_meV_per_formula_unit": {"r²SCAN+rVV10": 151.6, "r²SCAN": 162.4, "PBEsol": 152.7, "LDA": 153.1, "HSE06": 178.7}, "polarisation_uC_per_cm2": {"r²SCAN+rVV10": 66.0, "r²SCAN": 67.1, "PBEsol": 65.7, "LDA": 65.8}, "steepest_slope_as_a_field_there_and_back_MV_per_cm": {"r²SCAN+rVV10": [17.7, 16.5], "r²SCAN": [18.4, 17.5], "PBEsol": [18.6, 16.9], "LDA": [18.8, 17.7]}, "reversed_state's_energy_meV_per_formula_unit": {"r²SCAN+rVV10": 0.8, "r²SCAN": 0.8, "PBEsol": 0.7, "LDA": 0.5}, "r²SCAN+rVV10": {"polarisation_normal_to_the_film_uC_per_cm2": 38.5, "anions'_mean_travel_against_the_cations_A": 0.701, "effective_charge_of_an_anion_over_that_travel_e": -2.01, "images": {"charge_switched_uC_per_cm2": [0.0, 7.0, 16.0, 29.3, 45.5, 65.3, 84.6, 102.0, 115.3, 124.9, 132.1], "energy_meV_per_formula_unit": [0.0, 7.1, 31.4, 80.3, 128.7, 151.2, 130.4, 81.1, 35.3, 8.6, 0.8], "largest_force_left_eV_per_A": 0.04}}, "top": {"r²SCAN+rVV10": {"a_b_c_A": [5.287, 4.997, 5.012], "angles_deg": [91.4, 90.4, 90.1], "volume_per_cation_site_A3": 33.09, "by_element": {"Ca": {"coordination": 5.2, "bond_A": 2.278, "bader_charge_e": 1.58}, "Hf": {"coordination": 6.2, "bond_A": 2.117, "bader_charge_e": 2.72}, "Zr": {"coordination": 6.0, "bond_A": 2.12, "bader_charge_e": 2.67}, "O": {"coordination": 3.1, "bond_A": 2.109, "bader_charge_e": -1.35}}, "mean_anion_shifts_from_fluorite_A": {"tetragonal_along_a": 0.354, "polar_along_c": 0.612, "antipolar_along_c": 0.611}, "mean_stress_in_the_plane_GPa": 1.0}, "gap_eV": {"r²SCAN+rVV10": 3.84, "HSE06": 4.91}}}}, "easiest_uniform_route": {"r²SCAN+rVV10": "by the tetragonal structure", "r²SCAN": "by the tetragonal structure", "PBEsol": "by the tetragonal structure", "LDA": "by the tetragonal structure", "HSE06": "by the tetragonal structure"}, "lowest_free_path_found": {"search": "PET-MAD relaxed 14 paths, towards 3 reversed states. The one that was kept, by its r²SCAN+rVV10 top, began as the route by the tetragonal structure, taken as a moving front. It has 3 high summits in PET-MAD, of which r²SCAN+rVV10 refined 1.", "barrier_meV_per_formula_unit": {"r²SCAN+rVV10": 44.3, "r²SCAN": 44.6, "PBEsol": 42.3, "LDA": 37.5, "HSE06": 43.0}, "r²SCAN+rVV10": {"barrier_eV_per_cell": 1.42, "barrier_over_the_lowest_uniform_one": 0.89, "rows_of_oxygen_at_the_top": {"under a fifth of the way": 0, "on their way": 7, "over four fifths of the way": 1}}, "top": {"r²SCAN+rVV10": {"a_b_c_A": [5.219, 5.065, 5.078], "angles_deg": [89.8, 90.5, 90.2], "volume_per_cation_site_A3": 33.55, "by_element": {"Ca": {"coordination": 6.7, "bond_A": 2.32, "bader_charge_e": 1.58}, "Hf": {"coordination": 6.4, "bond_A": 2.123, "bader_charge_e": 2.73}, "Zr": {"coordination": 6.5, "bond_A": 2.141, "bader_charge_e": 2.69}, "O": {"coordination": 3.3, "bond_A": 2.136, "bader_charge_e": -1.36}}, "mean_anion_shifts_from_fluorite_A": {"tetragonal_along_a": 0.281, "polar_along_c": -0.089, "antipolar_along_c": -0.068}, "mean_stress_in_the_plane_GPa": -0.9}, "gap_eV": {"r²SCAN+rVV10": 4.43, "HSE06": 5.58}}}, "changes": {"from": "Hf0.5Zr0.5O2 with Ca on 3.12% of the cation sites and compensating vacancies on 1.56% of the O sites, stress-free", "the barrier to uniform reversal by the tetragonal structure, in meV per formula unit": {"r²SCAN+rVV10": 1.1, "r²SCAN": 0.9, "PBEsol": 1.0, "LDA": 1.3, "HSE06": 1.4, "methods_agree_on_the_sign": "too close to tell"}, "the barrier to uniform reversal with the layers changing roles, in meV per formula unit": "Not compared, as the two cases' bands pass by different structures halfway.", "the barrier to uniform reversal across the cation planes, in meV per formula unit": {"r²SCAN+rVV10": 1.9, "r²SCAN": 0.8, "PBEsol": 0.6, "LDA": 3.4, "HSE06": -0.8, "methods_agree_on_the_sign": "too close to tell"}, "the barrier on the lowest free path found, in meV per formula unit": {"r²SCAN+rVV10": 1.4, "r²SCAN": 1.2, "PBEsol": 1.3, "LDA": 1.7, "HSE06": 1.5, "methods_agree_on_the_sign": "too close to tell"}, "the polarisation that reverses by the tetragonal structure, in μC/cm²": {"r²SCAN+rVV10": 0.1, "r²SCAN": 0.1, "PBEsol": 0.1, "LDA": -0.1, "methods_agree_on_the_sign": "too close to tell"}, "the polarisation that reverses across the cation planes, in μC/cm²": {"r²SCAN+rVV10": -0.1, "r²SCAN": 0.0, "PBEsol": 0.0, "LDA": 0.0, "methods_agree_on_the_sign": "too close to tell"}}, "r²SCAN+rVV10_structure_at_the_top_by_the_tetragonal_structure": {"cell_A": [[10.438, 0.036, -0.005], [-0.068, 10.126, -0.005], [-0.068, 0.036, 10.162]], "fractional_positions": {"Ca": "0.9981 0.0054 0.0234", "Hf": "0.9941 0.0049 0.5275; 0.0066 0.2471 0.7765; 0.9942 0.4936 0.5164; 0.0084 0.7506 0.2747; 0.2405 0.2477 0.5271; 0.2466 0.7522 0.5257; 0.5033 0.2487 0.2767; 0.5103 0.2559 0.7768; 0.4894 0.5098 0.0333; 0.4897 0.5062 0.5253; 0.5081 0.7470 0.2825; 0.7424 0.0145 0.7628; 0.7433 0.2402 0.0258; 0.7479 0.2489 0.5164; 0.7400 0.7414 0.0336", "Zr": "0.0063 0.2410 0.2699; 0.9927 0.5073 0.0262; 0.0177 0.7337 0.7598; 0.2525 0.0012 0.2706; 0.2583 0.0102 0.7802; 0.2423 0.2490 0.0242; 0.2534 0.5053 0.2773; 0.2641 0.5074 0.7811; 0.2382 0.7512 0.0279; 0.4929 0.0075 0.0287; 0.4879 0.0106 0.5258; 0.5162 0.7510 0.7780; 0.7547 0.9988 0.2684; 0.7546 0.4988 0.2738; 0.7580 0.5027 0.7717; 0.7549 0.7509 0.5254", "O": "0.1466 0.1261 0.1512; 0.1003 0.1146 0.3966; 0.1440 0.1103 0.6413; 0.1160 0.1280 0.8886; 0.0850 0.3640 0.1291; 0.1565 0.3656 0.3837; 0.0849 0.3536 0.6256; 0.1643 0.3672 0.8773; 0.1416 0.6157 0.1462; 0.1020 0.6178 0.3974; 0.1502 0.6170 0.6482; 0.1121 0.6172 0.8972; 0.1030 0.8595 0.1423; 0.1627 0.8614 0.3807; 0.0920 0.8553 0.6191; 0.1451 0.8668 0.8763; 0.3941 0.1393 0.1477; 0.3497 0.1358 0.3975; 0.3932 0.1429 0.6489; 0.3602 0.1397 0.8990; 0.3353 0.3981 0.1258; 0.4096 0.3914 0.3779; 0.3353 0.3953 0.6255; 0.4182 0.3968 0.8792; 0.3918 0.6421 0.1504; 0.3534 0.6352 0.3983; 0.4028 0.6414 0.6472; 0.3606 0.6408 0.8997; 0.3409 0.8974 0.1217; 0.4110 0.8895 0.3795; 0.3393 0.8952 0.6281; 0.4155 0.8943 0.8754; 0.6399 0.1139 0.1439; 0.6011 0.1171 0.3932; 0.6407 0.1352 0.6425; 0.6037 0.1173 0.8921; 0.5857 0.3601 0.1291; 0.6553 0.3618 0.3814; 0.5908 0.3817 0.6393; 0.6698 0.3574 0.8774; 0.6378 0.6151 0.1543; 0.6040 0.6183 0.4042; 0.6539 0.6355 0.6550; 0.6091 0.6173 0.9043; 0.5900 0.8607 0.1337; 0.6614 0.8604 0.3837; 0.5990 0.8847 0.6407; 0.6823 0.8663 0.8856; 0.8808 0.1419 0.1540; 0.8510 0.1198 0.4033; 0.8925 0.1310 0.6468; 0.8526 0.1277 0.8908; 0.8326 0.3955 0.1174; 0.9037 0.3765 0.3781; 0.8370 0.3875 0.6240; 0.9175 0.3986 0.8701; 0.8919 0.6320 0.1526; 0.8516 0.6225 0.4020; 0.9027 0.6213 0.6439; 0.8631 0.6559 0.8959; 0.8426 0.8799 0.1313; 0.9077 0.8761 0.3927; 0.8545 0.8781 0.6614"}}, "run_times": ["tighter r²SCAN+rVV10 relaxations of the phases in our DFT code, 6 runs (95 atoms): 61 to 175 s each on 8 vCPUs (AMD EPYC, Intel Xeon).", "one route's r²SCAN+rVV10 relaxations and elastic bands in our DFT code, with starts and steps from PET-MAD, 3 runs (95 atoms): 949 to 2,375 s each on 8 vCPUs (AMD EPYC, Intel Xeon).", "a search for paths with PET-MAD, and its r²SCAN+rVV10 saddles in our DFT code, 2 runs (95 atoms): 851 to 1,380 s each on 16 vCPUs (AMD EPYC).", "r²SCAN+rVV10 single points in our DFT code, with a search for lower electronic states and Bader charges (95 atoms): 1,520 s on 8 vCPUs (AMD EPYC).", "the phases, bands and saddle relaxed again in r²SCAN, in our DFT code, with steps from PET-MAD (95 atoms): 2,388 s on 8 vCPUs (AMD EPYC).", "tighter r²SCAN relaxations of the phases in our DFT code (95 atoms): 343 s on 8 vCPUs (AMD EPYC).", "r²SCAN single points in our DFT code, with a search for lower electronic states (95 atoms): 748 s on 8 vCPUs (AMD EPYC).", "the phases, bands and saddle relaxed again in PBEsol, in our DFT code, with steps from PET-MAD (95 atoms): 2,118 s on 8 vCPUs (Intel Xeon).", "tighter PBEsol relaxations of the phases in our DFT code (95 atoms): 183 s on 8 vCPUs (AMD EPYC).", "PBEsol single points in our DFT code, with a search for lower electronic states (95 atoms): 174 s on 8 vCPUs (AMD EPYC).", "the phases, bands and saddle relaxed again in LDA, in our DFT code, with steps from PET-MAD (95 atoms): 1,934 s on 8 vCPUs (Intel Xeon).", "tighter LDA relaxations of the phases in our DFT code (95 atoms): 114 s on 8 vCPUs (AMD EPYC).", "LDA single points in our DFT code, with a search for lower electronic states (95 atoms): 246 s on 8 vCPUs (AMD EPYC).", "HSE06 single points in our DFT code, with a search for lower electronic states (95 atoms): 6,985 s on 16 vCPUs (Intel Xeon).", "r²SCAN+rVV10 single points in our DFT code, with a search for lower electronic states and Berry phases (95 atoms): 3,646 s on 8 vCPUs (Intel Xeon).", "r²SCAN single points in our DFT code, with a search for lower electronic states and Berry phases (95 atoms): 3,311 s on 8 vCPUs (Intel Xeon).", "PBEsol single points in our DFT code, with a search for lower electronic states and Berry phases (95 atoms): 708 s on 8 vCPUs (AMD EPYC).", "LDA single points in our DFT code, with a search for lower electronic states and Berry phases (95 atoms): 521 s on 8 vCPUs (Intel Xeon)."]}